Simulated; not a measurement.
{"formula": "KCo(CO3)(PO4)", "space_group": "P-1", "property": "effective masses", "method": {"name": "r²SCAN+U without spin–orbit coupling or phonons, as the bare bands' conductivity masses, averaged over each edge's carriers at 300 K", "program": "The DFT code and BoltzTraP2 26.3.1"}, "notes": ["A carrier's mass is the harmonic mean over directions.", "The distance to the next band is the least at one k-point, among the states within 0.1 eV of the edge.", "A density-of-states mass is that of one band with both spins which would hold as many carriers.", "The moments are held in their order, which a real crystal may have lost at 300 K. Another order, even of nearly the same energy, can halve or double a heavy mass.", "Values are capped at 50 mₑ. A heavier mass is only rough, and the interpolation's noise can make it far too light.", "These masses can depend strongly on the U, and with the same U two codes differed by a quarter in one of our tests. Real carriers in such a crystal may hop as small polarons, which are left out.", "Coordinates of k are in the reciprocal axes of the conventional cell.", "The remaining notes are on the crystal's structure and ground state.", "In our tests on oxides, the gap in r²SCAN with a U missed measured ones by 0.5 eV on average, and was about as often too wide as too narrow.", "r²SCAN+U can choose the wrong magnetic order, or give one to a crystal that really has none.", "With a U, an order of the d orbitals can distort a crystal far more than it really does."], "caution": "Some of these results are doubtful; see the notes after them.", "values": {"electron_mass_mₑ": 1.5, "electron_masses_by_direction_mₑ": {"at 4° from b": 0.53, "at 7° from a": 8.1, "normal to the ab plane": "over 50"}, "electron_density_of_states_mass_mₑ": 2.6, "effective_density_of_conduction_states_at_300_K_per_cm3": 1.1e+20, "conduction_bottom_at": "zone-boundary point k = (0.5, 0, 0.5)", "distance_to_the_next_conduction_band_of_its_spin_eV": 0.16, "distance_to_the_conduction_bottom_of_the_other_spin_eV": 0.45, "hole_mass_mₑ": 4.6, "hole_masses_by_direction_mₑ": {"at 2° from [1−10]": 2.1, "at 20° from [110]": 9.4, "at 8° from c": 14}, "hole_density_of_states_mass_mₑ": 4.5, "effective_density_of_valence_states_at_300_K_per_cm3": 2.4e+20, "valence_top_at": "near k = (0.25, 0.28, −0.22)", "distance_to_the_next_valence_band_of_its_spin_eV": 0.04, "distance_to_the_valence_top_of_the_other_spin_eV": 0.1}, "structure": {"cell": {"a": 4.833, "b": 5.934, "c": 9.511, "alpha": 86.27, "beta": 80.69, "gamma": 86.59}, "sites": [["K", "2i", 0.1108, 0.2762, 0.3238], ["Co", "2i", 0.2695, 0.256, 0.8464], ["C", "2i", 0.4651, 0.2388, 0.6073], ["P", "2i", 0.3057, 0.7425, 0.9398], ["O", "2i", 0.1051, 0.6754, 0.0743], ["O", "2i", 0.1986, 0.2835, 0.654], ["O", "2i", 0.1996, 0.9498, 0.8537], ["O", "2i", 0.3362, 0.5605, 0.8258], ["O", "2i", 0.3997, 0.226, 0.0261], ["O", "2i", 0.4027, 0.805, 0.2824], ["O", "2i", 0.4245, 0.7617, 0.5177]], "relaxed_in": "r²SCAN+U (U = 2.3 eV on Co)", "starting_structure": "a calculated one from the Materials Project"}, "ground_state": {"method": "r²SCAN+U", "program": "dft", "energy_above_hull_meV_per_atom": 55, "magnetic_order": "ferromagnetic", "kind_of_order_is_decided_in_this_method": false}, "notes_on_the_results": {"notes": ["Electrons, whose edge lies at the zone-boundary point k = (0.5, 0, 0.5): 0.53 mₑ at 4° from b, 8.07 at 7° from a and 230 normal to the ab plane, with a harmonic mean of 1.48. Their density-of-states mass, that of one band with both spins which would hold as many carriers as all their valleys do, is 2.61 mₑ. At the edge's own wavevector, the next band of its spin lies 0.32 eV higher. Among the states within 0.1 eV of the edge, that vertical distance falls to about 0.16 eV. The other spin's edge lies about 0.45 eV higher.", "The gap of these bands, 1.29 eV, is well under HSE06's, 2.46, but HSE06 can overstate the gaps of such compounds, so either may be the nearer.", "The remaining notes are on the crystal's structure and ground state.", "The crystal's relaxation began in space group P2_1 with 22 atoms in the primitive cell, and didn't keep that symmetry.", "The magnetic order is undecided, since the lowest states are too close to rank with confidence.", "The gap depends on the order: in r²SCAN+U and on the same k-points, another state, with opposed spins and no net moment, has a gap that is 0.36 eV wider."], "on_the_method": {"known_error": "We have no test on magnets or on bands as narrow as its holes', whose masses depend strongly on the functional and the U, and whose real carriers often hop as small polarons."}}, "run_times": {"this_property": ["r²SCAN+U single point with band energies, 6 runs (22 atoms, 160 k-points, spin-polarised): from 55 s (bands at 2 k-points) to 2.8 min (bands at 320 k-points) on 16 vCPUs (Intel Xeon), summing to 12 min.", "BoltzTraP2, band interpolation and Boltzmann transport (22 atoms, 14 bands, 638 irreducible k-points): 10 s on 4 vCPUs (Intel Xeon).", "Together these used 3.2 vCPU-hours."]}}